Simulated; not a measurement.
{"material": "amorphous SiO₂/largely crystalline HfO₂ with an oxide layer of 75% Sr and 25% Al", "family": "dipole layers between amorphous silica and largely crystalline hafnia", "design": {"dopant": "Al", "codopant": "Sr", "share": 75}, "added_cations_1e14_per_cm2": {"Al": 1.81, "Sr": 5.44}, "method": "Learned potentials made this structure. NEP89 quenched the two films, and PET-MAD relaxed them, and then, with every mass set to 25 u, melted the middle of the stack at 5000 K, held it at 3200 K for 4.5 ps, cooled it to 1400 K in 9 ps and then to 100 K, and relaxed it. r²SCAN at 500 eV (PAW, Γ point, dipole correction) then relaxed it for up to 12 steps, towards 0.12 eV/Å. Atoms tagged 0 stayed where the potentials put them, and those tagged 2 moved as one body. The undoped stacks' and crystalline oxides' values were calculated beforehand in the DFT code, with the same PAW files. A threshold shift is the vacuum step of a blank, which is the same stack with a layer of HfO₂, less this stack's.", "check_against_measurements": "This method missed its check: for six elements, differences between mean shifts were 0.32 V off, where 0.25 was allowed and predicting no change gives 0.44. That supports a large change's direction, and not its size. The other quantities are unchecked. Measured with Al alone, in other stacks: +40 mV for each 10¹⁴/cm² (Suarez-Segovia et al., IEEE Electron Device Letters), and +0.12 V for 0.56 nm of its oxide (Zheng et al., IEEE Transactions on Electron Devices, 2022). Measured with Sr alone, in other stacks: the most negative of five caps of unknown dose (Kirsch et al., Applied Physics Letters, 2008), whose shifts were 0.25 to 0.6 V in size (Sivasubramani et al., VLSI Symposium 2007).", "limits": "There is no silicon channel, gate metal or fixed charge, and the layer was put at the interface by hand. The potentials have no explicit long-range electrostatics. PET-MAD's energies favour large dipoles more than r²SCAN's do, so it probably exaggerates differences between layers. The slab's free faces can set its gap. The melt's height is fixed by an assumed volume for each oxide, which the added thickness mostly repeats.", "note": "This is one small glass. Its step scatters from glass to glass by 0.6 to 1.2 V, depending on the layer, so only the mean of many is a prediction. A state's shares are as the DFT code divides it among the atoms, and another division would give other shares.", "zero_of_the_shifts": "The blank only adds HfO₂ to HfO₂, which should shift nothing, yet its vacuum step lies 0.26 ± 0.05 V from that of the stack with no layer, for an unknown cause. So the zero of these shifts is unsure by about that much, and those from the blank were mostly more negative than the measured ones.", "threshold_shift_of_all_cells_V": {"mean": -0.864, "standard_error": 0.083, "cells": 128, "mean_from_the_stack_with_no_layer": -0.599}, "r2SCAN": {"vacuum_step_hafnia_less_silica_eV": -0.692, "slab_gap_eV": 3.892, "highest_filled_state_shares": {"Si": 0.01, "O": 0.94, "Hf": 0.04, "Sr": 0.01, "Al": 0.0}, "lowest_empty_state_shares": {"Si": 0.0, "O": 0.42, "Hf": 0.56, "Sr": 0.02, "Al": 0.0}, "threshold_shift_V": -1.4, "largest_force_left_eV_per_angstrom": 0.309, "dopants": {"Al": {"effective_coordination_number": 3.96, "oxygen_bond_angstrom": 1.761, "share_of_its_oxygens_on_Si": 0.12, "share_of_its_oxygens_on_Hf": 0.75}, "Sr": {"effective_coordination_number": 4.73, "oxygen_bond_angstrom": 2.489, "share_of_its_oxygens_on_Si": 0.59, "share_of_its_oxygens_on_Hf": 0.45}}, "Si_O_Si_bridges": 43, "oxygens_on_one_Si": 10, "O_O_bonds": 0}, "structure_from_the_learned_potentials": {"cell_angstrom": [10.5, 10.5, 29.0], "elements": "Si O Si Si Si O O O O Si O O Si O O O O O Si O O Si O O Si Si O Si O Si O O O O Si O O Si O Si O O O Si Si O Si Si Si O Si O O O Si O O O O O O O O Si O O O O O Si O O O Hf Hf Hf Hf Hf Hf O Hf O Hf O O O O O Hf Hf O O O O Hf O O O Hf O O O O O Hf O O O O Hf Hf Hf Hf O O O O O O O O Hf O Hf O O O Hf O O O O Hf O O O O Hf O Hf O O Hf O O O O Sr Sr O Sr O Al Sr O O Sr O Al O Sr", "tags": "11110110001110111110001100100110001001000111100100111100011001000011011112122121111121212221122221111212121121221211221111211221112211222222122211111111111111111", "positions_angstrom": [[8.547, 8.736, 12.074], [9.055, 10.311, 12.198], [5.806, 9.149, 11.035], [2.22, 7.168, 9.534], [8.864, 7.868, 6.403], [10.132, 2.056, 11.859], [1.556, 5.863, 10.269], [5.533, 2.681, 6.74], [7.373, 4.471, 6.1], [2.384, 2.802, 8.956], [3.102, 9.547, 15.141], [9.226, 3.981, 10.332], [4.733, 4.76, 11.914], [10.433, 10.126, 8.631], [3.229, 10.018, 9.823], [8.717, 1.145, 9.842], [8.751, 8.272, 10.504], [3.557, 2.0, 9.788], [7.75, 7.571, 9.427], [9.747, 3.645, 5.451], [7.304, 3.575, 8.544], [9.928, 2.061, 5.831], [5.174, 5.862, 12.974], [9.242, 7.818, 13.14], [4.35, 5.27, 8.86], [6.373, 3.944, 7.25], [2.071, 8.141, 10.824], [0.784, 9.171, 7.619], [3.167, 4.187, 8.741], [9.549, 6.24, 16.806], [0.585, 4.372, 12.095], [6.188, 0.344, 5.721], [8.029, 0.079, 7.567], [1.421, 7.861, 8.304], [0.055, 3.354, 10.969], [2.064, 2.247, 7.492], [4.922, 0.519, 8.074], [6.634, 2.767, 13.109], [10.311, 8.581, 6.482], [8.949, 4.845, 6.233], [3.718, 6.763, 8.939], [3.112, 4.521, 11.913], [6.892, 8.922, 12.23], [8.455, 4.603, 9.071], [4.361, 0.626, 9.557], [1.906, 10.106, 6.936], [2.13, 1.106, 6.359], [8.785, 1.213, 11.438], [5.07, 1.144, 6.574], [5.334, 5.141, 7.591], [2.892, 9.425, 11.311], [4.398, 8.812, 11.799], [5.606, 0.212, 10.556], [7.792, 5.966, 9.629], [7.746, 10.481, 5.961], [3.649, 1.097, 5.775], [9.071, 6.394, 5.728], [5.103, 5.005, 10.31], [5.23, 3.23, 12.387], [9.815, 1.931, 7.46], [0.899, 1.515, 5.36], [8.876, 0.999, 15.932], [9.45, 4.824, 7.79], [9.256, 0.728, 8.399], [8.181, 7.773, 7.888], [7.981, 8.925, 5.521], [10.49, 6.028, 15.541], [7.558, 2.071, 11.963], [8.751, 1.072, 5.244], [1.816, 5.483, 11.872], [6.278, 8.211, 9.784], [1.057, 2.895, 9.827], [1.807, 1.077, 20.208], [7.042, 9.102, 23.327], [5.004, 7.528, 18.491], [8.792, 6.518, 22.228], [5.29, 1.266, 22.226], [3.936, 4.657, 19.482], [5.29, 6.516, 22.229], [0.013, 6.475, 18.139], [7.499, 4.996, 19.623], [8.669, 1.01, 20.155], [1.962, 2.575, 17.46], [5.771, 6.968, 16.523], [1.789, 10.397, 23.697], [2.97, 0.814, 17.962], [0.045, 5.11, 21.749], [5.171, 9.056, 19.944], [0.042, 9.105, 23.328], [1.79, 6.516, 22.233], [0.038, 10.359, 21.744], [6.714, 9.279, 15.488], [2.088, 3.761, 19.546], [3.539, 10.354, 21.742], [0.042, 3.853, 23.33], [7.042, 2.38, 21.938], [1.789, 2.703, 23.753], [9.02, 3.805, 19.57], [9.162, 2.877, 16.966], [1.508, 6.399, 20.176], [6.994, 2.692, 16.925], [8.792, 7.954, 23.755], [2.073, 2.128, 15.573], [5.29, 10.395, 23.698], [7.171, 9.85, 19.628], [0.042, 7.635, 21.938], [8.819, 7.641, 16.438], [0.134, 1.482, 17.883], [8.789, 10.396, 23.702], [5.418, 2.016, 18.178], [8.792, 1.267, 22.227], [3.542, 9.103, 23.326], [0.061, 7.774, 19.665], [1.791, 7.956, 23.756], [3.919, 3.352, 17.715], [6.805, 0.391, 18.019], [7.043, 10.353, 21.742], [3.54, 7.629, 21.94], [6.977, 8.183, 18.402], [8.864, 6.467, 20.152], [5.465, 6.201, 20.063], [10.489, 0.4, 19.548], [0.041, 2.387, 21.935], [6.944, 0.703, 15.857], [3.76, 8.978, 17.87], [7.042, 7.629, 21.939], [8.788, 5.145, 23.699], [3.367, 10.18, 19.637], [0.41, 3.944, 17.597], [9.67, 3.362, 15.22], [5.291, 2.703, 23.752], [3.537, 5.102, 21.746], [0.378, 4.744, 19.476], [5.891, 3.784, 19.241], [7.039, 5.103, 21.744], [3.54, 2.38, 21.939], [5.289, 5.144, 23.702], [3.54, 3.851, 23.329], [8.793, 2.704, 23.755], [1.788, 1.268, 22.224], [4.888, 0.949, 16.355], [5.291, 7.954, 23.753], [7.041, 3.851, 23.327], [1.791, 5.146, 23.709], [1.399, 9.218, 19.424], [7.269, 4.006, 13.865], [9.2, 9.215, 19.367], [4.958, 7.964, 14.155], [9.325, 5.257, 13.66], [3.663, 6.04, 18.22], [0.87, 8.035, 14.518], [1.715, 6.537, 13.026], [7.179, 8.061, 16.651], [0.111, 1.446, 14.327], [2.298, 10.365, 12.427], [8.352, 5.142, 17.279], [6.016, 4.662, 15.857], [5.004, 1.155, 19.958], [3.597, 10.235, 16.646], [6.231, 1.545, 14.114], [3.695, 1.274, 13.929]]}, "structure_after_r2SCAN": {"cell_angstrom": [10.5, 10.5, 29.0], "elements": "Si O Si Si Si O O O O Si O O Si O O O O O Si O O Si O O Si Si O Si O Si O O O O Si O O Si O Si O O O Si Si O Si Si Si O Si O O O Si O O O O O O O O Si O O O O O Si O O O Hf Hf Hf Hf Hf Hf O Hf O Hf O O O O O Hf Hf O O O O Hf O O O Hf O O O O O Hf O O O O Hf Hf Hf Hf O O O O O O O O Hf O Hf O O O Hf O O O O Hf O O O O Hf O Hf O O Hf O O O O Sr Sr O Sr O Al Sr O O Sr O Al O Sr", "tags": "11110110001110111110001100100110001001000111100100111100011001000011011112122121111121212221122221111212121121221211221111211221112211222222122211111111111111111", "positions_angstrom": [[8.547, 8.726, 12.017], [9.046, 10.315, 12.138], [5.785, 9.127, 11.044], [2.214, 7.159, 9.53], [8.864, 7.868, 6.403], [10.16, 2.056, 11.855], [1.57, 5.854, 10.276], [5.533, 2.681, 6.74], [7.373, 4.471, 6.1], [2.384, 2.802, 8.956], [2.19, 9.228, 14.918], [9.225, 3.972, 10.336], [4.671, 4.516, 11.797], [10.433, 10.126, 8.631], [3.258, 9.923, 9.711], [8.714, 1.179, 9.826], [8.758, 8.275, 10.449], [3.508, 1.948, 9.789], [7.729, 7.568, 9.417], [9.747, 3.645, 5.451], [7.304, 3.575, 8.544], [9.928, 2.061, 5.831], [5.117, 5.559, 12.897], [9.291, 7.836, 13.064], [4.35, 5.27, 8.86], [6.373, 3.944, 7.25], [2.034, 8.121, 10.819], [0.784, 9.171, 7.619], [3.167, 4.187, 8.741], [8.968, 5.631, 16.523], [0.55, 4.414, 12.082], [6.188, 0.344, 5.721], [8.029, 0.079, 7.567], [1.421, 7.861, 8.304], [0.076, 3.354, 10.965], [2.064, 2.247, 7.492], [4.922, 0.519, 8.074], [6.378, 2.386, 13.003], [10.311, 8.581, 6.482], [8.949, 4.845, 6.233], [3.718, 6.763, 8.939], [3.045, 4.318, 11.779], [6.915, 8.921, 12.173], [8.454, 4.602, 9.071], [4.343, 0.593, 9.542], [1.906, 10.106, 6.936], [2.13, 1.106, 6.359], [8.807, 1.235, 11.421], [5.07, 1.144, 6.574], [5.334, 5.141, 7.591], [2.874, 9.415, 11.217], [4.352, 8.773, 11.767], [5.567, 0.191, 10.562], [7.781, 5.959, 9.625], [7.746, 10.481, 5.961], [3.649, 1.097, 5.775], [9.071, 6.394, 5.728], [5.118, 4.918, 10.262], [5.099, 2.942, 12.136], [9.815, 1.931, 7.46], [0.899, 1.515, 5.36], [8.43, 0.226, 15.683], [9.45, 4.824, 7.79], [9.256, 0.728, 8.399], [8.181, 7.773, 7.888], [7.981, 8.925, 5.521], [9.872, 5.25, 15.268], [7.612, 2.138, 11.962], [8.751, 1.072, 5.244], [1.848, 5.415, 11.862], [6.254, 8.189, 9.777], [1.038, 2.901, 9.795], [1.352, 0.503, 19.801], [6.597, 8.494, 22.937], [4.53, 7.02, 18.124], [8.347, 5.91, 21.838], [4.845, 0.658, 21.835], [3.493, 4.151, 19.094], [4.845, 5.908, 21.839], [-0.461, 5.901, 17.76], [7.061, 4.398, 19.208], [8.226, 0.409, 19.727], [1.528, 2.118, 17.213], [5.253, 6.479, 16.206], [1.344, 9.789, 23.306], [2.744, 0.43, 17.676], [-0.4, 4.501, 21.358], [4.703, 8.48, 19.592], [-0.404, 8.497, 22.937], [1.345, 5.908, 21.842], [-0.407, 9.751, 21.353], [6.175, 8.699, 15.13], [1.634, 3.242, 19.14], [3.094, 9.746, 21.351], [-0.404, 3.245, 22.939], [6.597, 1.771, 21.547], [1.344, 2.095, 23.363], [8.541, 3.196, 19.288], [8.726, 2.097, 16.574], [1.065, 5.814, 19.789], [6.576, 2.03, 16.602], [8.347, 7.346, 23.364], [1.736, 1.818, 15.322], [4.845, 9.787, 23.308], [6.726, 9.275, 19.246], [-0.403, 7.027, 21.547], [8.34, 7.059, 16.081], [-0.201, 0.804, 17.432], [8.344, 9.787, 23.312], [4.911, 1.415, 17.815], [8.347, 0.659, 21.837], [3.096, 8.494, 22.936], [-0.374, 7.195, 19.295], [1.346, 7.348, 23.366], [3.504, 2.887, 17.327], [6.226, -0.25, 17.631], [6.598, 9.744, 21.352], [3.095, 7.021, 21.55], [6.529, 7.605, 18.049], [8.469, 5.852, 19.767], [4.987, 5.631, 19.67], [10.055, -0.21, 19.149], [-0.405, 1.779, 21.544], [6.48, 0.093, 15.477], [3.35, 8.52, 17.43], [6.597, 7.021, 21.548], [8.343, 4.537, 23.309], [2.943, 9.627, 19.265], [-0.168, 3.304, 17.309], [9.294, 2.496, 14.833], [4.846, 2.095, 23.362], [3.092, 4.494, 21.356], [-0.132, 4.171, 19.154], [5.432, 3.22, 18.816], [6.593, 4.495, 21.354], [3.095, 1.772, 21.548], [4.844, 4.536, 23.311], [3.094, 3.243, 22.939], [8.347, 2.096, 23.365], [1.343, 0.66, 21.834], [4.417, 0.451, 15.843], [4.846, 7.346, 23.362], [6.596, 3.243, 22.937], [1.346, 4.538, 23.318], [0.977, 8.646, 18.991], [6.745, 3.516, 14.05], [8.764, 8.621, 18.96], [4.174, 7.454, 13.989], [8.849, 4.39, 13.415], [3.191, 5.533, 17.818], [0.448, 7.361, 14.688], [2.023, 6.423, 13.076], [6.699, 7.509, 16.283], [0.015, 0.486, 14.237], [2.239, 10.471, 12.177], [7.741, 4.642, 17.087], [5.419, 4.15, 15.867], [4.596, 0.587, 19.624], [3.071, 9.836, 16.267], [5.948, 0.976, 13.667], [3.417, 1.304, 13.677]]}, "run_times": ["melt and quench of 2 cells with the learned potential PET-MAD, 64 runs (161 atoms): 2,512 to 5,317 s each on 4 vCPUs (AMD EPYC, Intel Xeon).", "r²SCAN relaxation, 128 runs (161 atoms): 124 to 1,238 s each on 16 vCPUs (AMD EPYC, Intel Xeon).", "HSE06 single point, 4 runs (161 atoms): 548 to 778 s each on 16 vCPUs (AMD EPYC, Intel Xeon)."]}